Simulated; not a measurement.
{"formula": "Pb3CrO6", "space_group": "Cmc2_1", "property": "electric field gradients and quadrupole couplings", "method": {"name": "r²SCAN+rVV10", "program": "dft", "known_error": "In our tests on 74 crystals, 83 quadrupole couplings of various elements lay typically 10% from the measured ones, and within 25% four times in five, though small ones can be far off."}, "notes": ["The gradients are for atoms at rest. Vzz is the tensor's principal value of largest size. A coupling is the size of eQVzz/h, for the isotope's tabulated quadrupole moment Q (Stone, IAEA, INDC(NDS)-0833, 2021). A site's number counts its element's sites in the structure's order.", "Spin–orbit coupling is left out, which can move the gradients at and beside Pb. In our tests it moved some heavy elements' by next to nothing, and Bi's in Bi₂Se₃ by over half.", "We haven't compared a gradient at Pb1 and Pb2 with measurement, so the known error doesn't cover it.", "The remaining notes are on the crystal's structure and ground state.", "The gap in r²SCAN+rVV10 is typically 20 to 30% too narrow, by our tests."], "caution": "Some of these results are doubtful; see the notes after them.", "values": {"sites": {"Pb1": {"Vzz_1e21_V_per_m2": -7.1, "asymmetry": 0.03}, "Pb2": {"Vzz_1e21_V_per_m2": 39.9, "asymmetry": 0.9}, "Cr": {"Vzz_1e21_V_per_m2": -1.24, "asymmetry": 0.38, "isotope": "53Cr", "quadrupole_coupling_size_MHz": 4.49, "highest_NQR_line_MHz": 2.3}, "O1": {"Vzz_1e21_V_per_m2": 2.08, "asymmetry": 0.04, "Vzz_axis": "towards a neighbouring Cr", "isotope": "17O", "quadrupole_coupling_size_MHz": 1.29, "highest_NQR_line_MHz": 0.387}, "O2": {"Vzz_1e21_V_per_m2": 2.83, "asymmetry": 0.75, "Vzz_axis": "towards a neighbouring Cr", "isotope": "17O", "quadrupole_coupling_size_MHz": 1.75, "highest_NQR_line_MHz": 0.483}, "O3": {"Vzz_1e21_V_per_m2": 2.86, "asymmetry": 0.58, "Vzz_axis": "towards a neighbouring Cr", "isotope": "17O", "quadrupole_coupling_size_MHz": 1.77, "highest_NQR_line_MHz": 0.503}, "O4": {"Vzz_1e21_V_per_m2": -2.14, "asymmetry": 0.79, "Vzz_axis": "at 75° to its shortest bond (to Pb)", "isotope": "17O", "quadrupole_coupling_size_MHz": 1.32, "highest_NQR_line_MHz": 0.363}}}, "structure": {"cell": {"a": 9.213, "b": 12.202, "c": 6.003}, "sites": [["Pb", "4a", 0, 0.1005, 0], ["Pb", "8b", 0.2045, 0.4067, 0.0163], ["Cr", "4a", 0, 0.304, 0.5549], ["O", "4a", 0, 0.2845, 0.2879], ["O", "4a", 0, 0.4366, 0.6155], ["O", "8b", 0.1452, 0.2465, 0.6673], ["O", "8b", 0.1578, 0.0058, 0.2589]], "relaxed_in": "r²SCAN+rVV10", "starting_structure": "a calculated one from the Alexandria database"}, "ground_state": {"method": "r²SCAN+rVV10", "program": "dft", "energy_above_hull_meV_per_atom": 23, "magnetic_order": "none"}, "notes_on_the_results": {"notes": ["By Löwdin's projections, O2's p orbital along the axis of Vzz holds 1.52 electrons, and the two across it 1.63 each on average; O3's p orbital along the axis of Vzz holds 1.52 electrons, and the two across it 1.62 each on average; O4's p orbital along the axis of Vzz holds 1.70 electrons, and the two across it 1.64 each on average. These counts move charge from anions to cations, so they compare only between sites with like neighbours, and to about 0.03 electron. In our tests an imbalance of under 0.2 electron followed the gradient poorly.", "Where the asymmetry is near 1, Vzz's sign and axis say little."]}, "run_times": {"this_property": ["r²SCAN+rVV10 single point with electric field gradients (20 atoms, 120 k-points): 21 s on 16 vCPUs (Intel Xeon).", "r²SCAN+rVV10 single point (20 atoms, 120 k-points): 23 s on 16 vCPUs (Intel Xeon).", "Together these used 12 vCPU-minutes."]}}